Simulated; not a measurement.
{"formula": "Ba2AgIn2", "space_group": "C2/m", "property": "Bader charges", "method": {"name": "r²SCAN, with Bader's analysis of the density", "program": "our DFT code", "known_error": "In our tests on over 100 crystals, our DFT code's and VASP's mean charges of an element differed by 0.01 e in the median, and by about 0.3 e at most, in perchlorates, where our DFT code's match a calculation with all the electrons."}, "notes": ["Sites are numbered by element in the order of the structure's list, and are given only where an element's atoms differ by 0.05 e or more.", "A Bader charge is not an oxidation state: in a salt it's usually smaller, and in an alloy it also counts how the atoms share the space.", "Our own script averages the atoms' charges, and gives any maximum of the density on a bond between two like atoms of a non-metal or metalloid to those atoms.", "Electrons between the atoms, as in an electride, count as an atom's unless the density has a maximum there."], "values": {"mean_charges_e": {"Ba": 1.12, "Ag": -0.83, "In": -0.7}, "charges_of_unlike_sites_e": {"Ba1": 1.18, "Ba2": 1.05, "In1": -0.57, "In2": -0.83}, "mean_basin_volumes_Å3": {"Ba": 30.4, "Ag": 31.5, "In": 35.8}}, "structure": {"cell": {"a": 12.839, "b": 5.315, "c": 10.277, "beta": 110.73}, "sites": [["Ba", "4i", 0.113, 0, 0.3963], ["Ba", "4i", 0.1578, 0, 0.0131], ["Ag", "4i", 0.2231, 0, 0.7293], ["In", "4i", 0.3988, 0, 0.3385], ["In", "4i", 0.4619, 0, 0.8504]], "relaxed_in": "r²SCAN", "starting_structure": "a calculated one from the Alexandria database"}, "ground_state": {"method": "r²SCAN", "program": "our DFT code", "energy_above_hull_meV_per_atom": 49, "magnetic_order": "none"}, "run_times": {"this_property": ["Our DFT code, r²SCAN single point with Bader charges (10 atoms, 288 k-points): 21 s on 16 vCPUs (AMD EPYC)."]}}